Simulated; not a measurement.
{"formula": "La2B2C3", "space_group": "C2/m", "property": "effective masses", "method": {"name": "r²SCAN without spin–orbit coupling or phonons, as the bare bands' conductivity masses, averaged over each edge's carriers at 300 K", "program": "The DFT code and BoltzTraP2 26.3.1", "known_error": "Our tests don't cover masses that fail their checks, or that are from a gap under 0.1 eV."}, "notes": ["Carrier masses, by BoltzTraP2 on the DFT code's bands in r²SCAN without spin–orbit coupling, whose gap is 0.08 eV. They are averaged over the carriers in all of a band edge's valleys at 300 K, with one relaxation time. The figures in these notes are only a guide, and aren't given as values."], "caution": "Some of these results are doubtful; see the notes after them.", "structure": {"cell": {"a": 14.184, "b": 3.921, "c": 4.116, "beta": 94.01}, "sites": [["La", "4i", 0.352, 0, 0.7412], ["B", "4i", 0.0791, 0, 0.8067], ["C", "2a", 0, 0, 0], ["C", "4i", 0.1727, 0, 0.7084]], "relaxed_in": "r²SCAN", "starting_structure": "a calculated one from the Alexandria database"}, "values": {"electron_mass_mₑ": null, "hole_mass_mₑ": null}, "ground_state": {"method": "r²SCAN", "program": "dft", "energy_above_hull_meV_per_atom": 59, "magnetic_order": "none"}, "notes_on_the_results": {"notes": ["Electrons, whose edge lies at Γ: 0.52 mₑ along b, 0.57 at 19° from the normal to the bc plane and 0.96 at 19° from c, with a harmonic mean of 0.63. Their density-of-states mass, with all bands and valleys, is 0.65 mₑ. At the edge's own wavevector, the next band lies 1.53 eV higher. Among the states within 0.1 eV of the edge, that vertical distance falls to about 1.37 eV.", "Holes, whose edge lies at Γ: 0.12 mₑ at 13° from a, 0.85 along b and 1.14 at 13° from the normal to the ab plane, with a harmonic mean of 0.29. Their density-of-states mass, with all bands and valleys, is 1.15 mₑ. At the edge's own wavevector, the next band lies 0.84 eV lower. Among the states within 0.1 eV of the edge, that vertical distance falls to about 0.56 eV.", "With a gap under 0.1 eV the masses are unsure, since a slight error in the levels could close it, or change a light mass greatly.", "The remaining notes are on the crystal's structure and ground state.", "In r²SCAN, a gap as narrow as this crystal's is often half the real one, or less."]}, "run_times": {"this_property": ["r²SCAN single point with band energies (7 atoms, 400 k-points, bands at 128 k-points): 14 s on 4 vCPUs (AMD EPYC).", "r²SCAN single point with band energies, 4 runs (7 atoms, 400 k-points): from 7 s (bands at 292 k-points) to 13 s (bands at 320 k-points) on 16 vCPUs, summing to 38 s.", "BoltzTraP2, band interpolation and Boltzmann transport (7 atoms, 3 bands, 654 irreducible k-points): 9 s on 4 vCPUs (Intel Xeon).", "Together these used 12 vCPU-minutes."]}}